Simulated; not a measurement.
{"formula": "CoTeO3", "space_group": "Pnma", "property": "lattice thermal conductivity", "of": {"temperature_K": 300}, "method": {"name": "the phonons' Boltzmann equation with three-phonon, four-phonon and isotope scattering but none by spins, and wave-like tunnelling between branches, on forces from r²SCAN+U", "program": "The DFT code, phono3py 4.13 and FourPhonon 1.3, with our own scripts for the force constants", "known_error": "In our test of r²SCAN near 300 K on 44 crystals that are bonded in three dimensions, it lay typically 13% above single crystals' measured values and 50% above polycrystals', and one in ten was off by a factor of 2. None of those was a metal or a magnet, or held hydrogen."}, "notes": ["The crystal is taken as perfectly ordered, and any mixing of its elements on one kind of site, as in a solid solution, would usually lower the conductivity, and greatly if their masses differ widely.", "The conductivity is a mean over directions, for the perfect lattice as it is at 0 K, whether or not that survives to this temperature.", "The force constants were fitted to the forces in 70 randomly displaced supercells, with Born charges found by perturbation theory with PBEsol+U, on the crystal as relaxed in that, with a U of 3.32 eV on Co.", "The forces are those of the antiferromagnetic state that was calculated, at 0 K. Heat that the spins carry is left out, and so is their scattering of phonons. That scattering would lower the lattice's part, above all where the spins are disordered. In our test at 300 K, MnF₂, MnO and MnTe, and NiO and Fe₂O₃ with a U, came out at 0.7 to 1.4 times their measured conductivities, but Cr₂O₃ at 3.4 times.", "The strongest bonds set the cubic forces' share, which says little of a loosely held atom.", "The carriers' medians are weighted by the heat that each mode carries, and that of the free path needn't be the product of the other two. These medians follow whichever modes still carry the heat, so more scattering can raise them.", "Branches are counted from the lowest at each wavevector.", "The phonons' mesh has 315 wavevectors, and a listed mode's share of the heat is that of all its equivalent wavevectors together. The modes nearest Γ also stand for the longer waves that the mesh misses, so their shares, and those of the lowest frequencies, depend on the mesh.", "Tunnelling between branches is in the conductivity, and is left out of the shares of the heat and of the medians.", "The grains' walls are taken to scatter every phonon. The values by axis within one grain have the bulk crystal's tunnelling.", "An element's sites are numbered in the order in which the structure lists them.", "The heat capacity and the diffusivity too are the vibrations' alone.", "Wavevectors q are in the reciprocal axes of the conventional cell.", "The values leave out spin–orbit coupling.", "The remaining notes are on the crystal's structure and ground state.", "In our tests on oxides, the gap in r²SCAN with a U missed measured ones by 0.5 eV on average, and was about as often too wide as too narrow.", "r²SCAN+U can choose the wrong magnetic order, or give one to a crystal that really has none."], "structure": {"cell": {"a": 6.026, "b": 7.54, "c": 5.352}, "sites": [["Co", "4a", 0, 0, 0], ["Te", "4c", 0.0099, 0.25, 0.4867], ["O", "4c", 0.4488, 0.25, 0.6635], ["O", "8d", 0.1837, 0.565, 0.6331]], "relaxed_in": "r²SCAN+U (U = 2.3 eV on Co)", "starting_structure": "a calculated one from the Materials Project"}, "values": {"conductivity_W_per_m_K": 3.4, "conductivity_by_axis_W_per_m_K": {"a": 3.3, "b": 4.0, "c": 2.9}, "isotopically_pure_conductivity_W_per_m_K": 3.4, "conductivity_in_100_nm_grains_W_per_m_K": 2.7, "conductivity_by_axis_within_one_100_nm_grain_W_per_m_K": {"a": 2.5, "b": 3.2, "c": 2.3}, "frequency_below_which_heat_is_carried_in_100_nm_grains_cm-1": {"50%": 70, "90%": 266}, "percent_of_heat_by_the_lowest_three_branches_in_100_nm_grains": 60, "lattice_thermal_diffusivity_mm2_per_s": 1.2, "isochoric_heat_capacity_MJ_per_m3_K": 2.74, "heat_carriers": {"median_free_path_nm": 18, "median_speed_km_per_s": 2.6, "median_lifetime_ps": 5.8, "percent_of_heat_capacity_that_carries_half_the_heat": 0.95}, "frequency_below_which_heat_is_carried_cm-1": {"50%": 58, "90%": 221}, "percent_of_heat_by_frequency_cm-1": {"0 to 50": 39, "50 to 100": 33, "100 to 150": 12, "150 to 200": 4, "200 to 250": 4, "250 to 300": 2, "300 to 350": 2, "over 350": 5}, "percent_of_heat_by_branch": {"1": 23, "2": 28, "3": 17, "4": 3, "5": 1, "6": 2, "7 to 60": 26}, "modes_that_carry_the_most_heat": [{"branch": 1, "at": "q = (0, 1/5, 0)", "equivalent_wavevectors": 2, "frequency_cm-1": 28, "speed_km_per_s": 3.1, "lifetime_ps": 44, "percent_of_heat": 3.3}, {"branch": 3, "at": "q = (1/7, 0, 0)", "equivalent_wavevectors": 2, "frequency_cm-1": 41, "speed_km_per_s": 5.1, "lifetime_ps": 19, "percent_of_heat": 3.3}, {"branch": 2, "at": "q = (0, 0, 1/9)", "equivalent_wavevectors": 2, "frequency_cm-1": 23, "speed_km_per_s": 3.3, "lifetime_ps": 48, "percent_of_heat": 2.9}, {"branch": 2, "at": "q = (1/7, 0, 0)", "equivalent_wavevectors": 2, "frequency_cm-1": 25, "speed_km_per_s": 3.0, "lifetime_ps": 46, "percent_of_heat": 2.9}, {"branch": 2, "at": "q = (1/7, 0, 1/9)", "equivalent_wavevectors": 4, "frequency_cm-1": 34, "speed_km_per_s": 3.1, "lifetime_ps": 24, "percent_of_heat": 2.6}, {"branch": 3, "at": "q = (0, 1/5, 0)", "equivalent_wavevectors": 2, "frequency_cm-1": 40, "speed_km_per_s": 4.2, "lifetime_ps": 16, "percent_of_heat": 2.2}, {"branch": 2, "at": "q = (0, 1/5, 0)", "equivalent_wavevectors": 2, "frequency_cm-1": 29, "speed_km_per_s": 3.4, "lifetime_ps": 24, "percent_of_heat": 2.1}, {"branch": 3, "at": "q = (1/7, 1/5, 0)", "equivalent_wavevectors": 4, "frequency_cm-1": 58, "speed_km_per_s": 4.0, "lifetime_ps": 11, "percent_of_heat": 2.1}], "heat_capacity_weighted_anharmonic_linewidth_percent_of_frequency": 2.9, "cubic_forces_at_classical_thermal_displacements_percent_of_harmonic": 15, "four_phonon_percent_of_heat_carrying_phonons_scattering": 7, "tunnelling_percent_of_conductivity": 12}, "ground_state": {"method": "r²SCAN+U", "program": "dft", "energy_above_hull_meV_per_atom": 41, "magnetic_order": "antiferromagnetic"}, "notes_on_the_results": {"notes": ["The conductivity would be 7% higher without four-phonon scattering, and unchanged in the relaxation-time approximation.", "Our own correction for the longest sound waves, which phono3py's mesh samples poorly, gives 14% of the conductivity.", "Tunnelling isn't calculated again for the mean values without four-phonon scattering, with one isotope of each element and in grains, but is held at 0.41 W/(m K).", "By the fitted force constants, the lowest optical mode at Γ is 84 cm⁻¹, moving the atoms mostly along a, with 47% of its kinetic energy on Te, 42% on Co and 10% on O; and the lowest mode of the waves that double the cell, at q = (0, 1/2, 0), is 63 cm⁻¹, moving the atoms mostly along a, with 65% of its kinetic energy on Te, 20% on Co and 15% on O (11% on O2).", "A separate calculation of its harmonic spectrum, by frozen waves, found no imaginary mode at its own wavevectors."]}, "run_times": {"this_property": ["Drawing of randomly displaced supercells: 3 s on 4 vCPUs (AMD EPYC).", "r²SCAN+U single point, 74 runs (spin-polarised): from 24 s (60 atoms, 4 k-points) to 2.8 min (60 atoms, 2×2×2 k-mesh) on 16 vCPUs (AMD EPYC), summing to 98 min.", "PBEsol+U single point, 4 runs (20 atoms, spin-polarised): from 11 s (24 k-points, light settings) to 25 s (36 k-points) on 4 vCPUs (AMD EPYC), summing to 62 s.", "PBEsol+U single point (20 atoms, 160 k-points, spin-polarised): 16 s on 16 vCPUs (AMD EPYC).", "PBEsol+U search for the lowest filling of the orbitals, 2 runs (20 atoms, 12 k-points, spin-polarised, light settings): 15 to 90 s each on 4 vCPUs (AMD EPYC).", "PBEsol+U relaxation (20 atoms, 36 k-points, spin-polarised, 9 steps): 25 s on 16 vCPUs (AMD EPYC).", "PBEsol+U single point with band energies, 4 runs (20 atoms, 160 k-points, spin-polarised): from 17 s (bands at 25 k-points) to 26 s (bands at 100 k-points) on 16 vCPUs (AMD EPYC), summing to 78 s.", "PBEsol+U DFPT permittivity and Born charges with their ground state (20 atoms, 72 k-points, 288-point k-mesh for the field's response in a reduced basis, spin-polarised): 6.1 min on 16 vCPUs (AMD EPYC).", "phono3py and FourPhonon, phonon Boltzmann transport with three-phonon scattering and randomly sampled four-phonon processes, after a fit of force constants to given forces (20 atoms, 315 three-phonon q-points): 4.3 min on 16 vCPUs (AMD EPYC).", "Together these used 30 vCPU-hours."]}}